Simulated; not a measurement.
{"formula": "SnTe", "space_group": "Fm-3m", "property": "the optical frequencies, with the atoms that move in each", "method": {"name": "lattice dynamics at Γ, starting from the crystal as relaxed in optB88-vdW", "program": "VASP 6.6.1", "run_in": "optB88-vdW", "as_run": ["VASP calculated the vibrations at Γ from displacements in optB88-vdW, for the relaxed crystal."], "by_quantity": ["highest phonon at Γ without LO–TO splitting: optB88-vdW; negative for an imaginary frequency, so the structure is unstable in this method"], "in_general": "The harmonic frequencies at the zone centre of the primitive cell are calculated in the ground state's own method and magnetic order, for a metal or an insulator. They leave out the longitudinal shift, anharmonicity and the rest of the zone, so they can't show that a crystal is stable. Against 15 or more crystals' measurements, r²SCAN's and HSE06's highest frequency was typically 2 or 3% off, more if soft. Our DFT code gives the force constants, or VASP the forces on displaced atoms, from which our own scripts take them. The scripts impose the crystal's symmetry and the acoustic sum rule, and find the modes."}, "notes": ["VASP calculated the vibrations at Γ from displacements in optB88-vdW, for the relaxed crystal."], "caution": "Some of these results are doubtful; see the notes after them.", "structure": {"cell": {"a": 6.415}, "sites": [["Sn", "4a", 0, 0, 0], ["Te", "4b", 0.5, 0.5, 0.5]], "relaxed_in": "optB88-vdW", "starting_structure": "a measured one from the Crystallography Open Database"}, "values": {"lowest_optical_vibration_at_Γ_in_cm⁻¹": -50, "highest_vibration_at_Γ_without_the_longitudinal_shift_in_cm⁻¹": -50}, "notes_on_the_results": {"notes": ["Optical vibrations at Γ in cm⁻¹: 50i (×3). Its kinetic energy is 52% Sn and 48% Te. In a polar crystal these are the transverse frequencies.", "An imaginary frequency means that in optB88-vdW the crystal would distort along that vibration. Moving the atoms along the vibration at 50i cm⁻¹ would lower the space group to I4mm, R3m or Imm2, or further, depending on how its components are combined.", "With an imaginary vibration, no element's frequency in step with its copies is given, nor the root mean square of all."], "on_the_method": {"caveats": ["An imaginary frequency means that in optB88-vdW the crystal would distort along that vibration."]}}, "run_times": {"this_calculation": ["VASP, optB88-vdW forces in one displaced cell for Γ phonons, 2 runs (2 atoms, 8×8×8 k-mesh): 33 to 46 s each on 16 vCPUs (AMD EPYC)."]}}